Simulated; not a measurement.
{"formula": "AgCuHgSiS4", "space_group": "I-4", "property": "point defect", "of": {"defect": "Eu on Hg's site"}, "method": {"name": "r²SCAN supercell at one k-point, searched from several starting structures in PBEsol, corrected for its size, and set against HSE06's band edges", "program": "VASP 6.6.1, with our DFT code for the band edges and the permittivity, and pydefect 0.10.1 for the correction", "known_error": "Levels of a 4f shell weren't checked against measurement, but in r²SCAN Eu's lay 1.1 and 2.9 eV nearer the valence band, in two crystals, than an empirical model of spectra puts them; formation energies were 0.5 eV off for Schottky and Frenkel pairs, nearly all in halides, and a like calculation of neutral oxygen vacancies was 0.8 eV off."}, "notes": ["Charges from +1 to −1 were calculated, in a supercell of 48 atoms whose images lie 10.3 Å apart. There, at one mean-value k-point, away from Γ, VASP relaxed eight defect structures with PBEsol, and then, with r²SCAN, the best at each charge that the defect held. A relaxation stops, often at its first step in the second functional, once it is predicted to gain under 4 meV more in the first or 8 meV in the second, and that gain is counted. One that runs out of steps may have up to 50 meV left. The size correction (after Kumagai and Oba) uses a static permittivity of 10.4 to 15.5 by axis.", "Where Eu has a partly filled d or f shell, its levels are less sure, since r²SCAN misplaces such a shell. Spin–orbit coupling is left out, though it is strong in the f shell of Eu.", "Each charge's spin was set by Hund's rule. Only the nearest neighbours are listed, so longer bonds may be left out.", "The remaining notes are on the crystal's structure and ground state.", "r²SCAN puts Cu's and Ag's filled d levels too high, so such a compound's gap is typically 0.6 to 1.1 eV too narrow, and can close."], "caution": "Some of these results are doubtful; see the notes after them.", "structure": {"cell": {"a": 5.574, "c": 10.657}, "sites": [["Ag", "2a", 0, 0, 0], ["Cu", "2b", 0, 0, 0.5], ["Hg", "2c", 0, 0.5, 0.25], ["Si", "2d", 0, 0.5, 0.75], ["S", "8g", 0.197, 0.2662, 0.6277]], "relaxed_in": "r²SCAN", "starting_structure": "a calculated one from the Open Quantum Materials Database"}, "values": {"host_band_gap_eV": 1.46, "stable_charges": [1, 0], "transition_levels": [{"charges": "+1/0", "above_valence_band_eV": 0.71, "below_conduction_band_eV": 0.75}], "formation_energy_with_fermi_level_at_valence_band_top_eV": {"+1": -0.13, "0": 0.58, "-1": 2.44}, "formation_energy_with_fermi_level_in_mid_gap_eV": 0.58, "growth_for_these_energies": {"favours_the_defect": "most", "chemical_potentials_from_elements_at_0_K_eV": {"Eu": -4.65, "Hg": 0.0}, "in_equilibrium_with": ["the phases into which the crystal would decompose, in its place", "elemental Hg", "solid Cu₂HgSiS₄ from the Materials Project", "solid Cu₃SiS₄ from Alexandria", "solid Eu₃Si₂S₈ (structure by analogy)"]}, "unpaired_electrons": {"+1": 6, "0": 7}, "capture_of_a_carrier": {"charge_before": 1, "captures": "electron", "zero_phonon_line_eV": 0.75, "relaxation_energy_eV": 0.09, "mean_phonon_energy_meV": null, "huang_rhys_factor": null, "classical_barrier_to_nonradiative_capture_eV": null, "emission_peak_if_radiative_eV": 0.67, "emission_width_at_300_K_eV": 0.16}}, "ground_state": {"method": "r²SCAN", "program": "our DFT code", "energy_above_hull_meV_per_atom": 7, "magnetic_order": "none"}, "notes_on_the_results": {"notes": ["Aligned by the mean electrostatic potential, HSE06's valence-band top lies 0.65 eV below r²SCAN's, and its conduction-band bottom 0.20 eV above r²SCAN's, whose gap is 0.62 eV with the supercell's settings. These values leave out spin–orbit coupling, which narrows the ground state's gap by 0.03 eV. Unless it is said below, a deep level stays put while those edges move, so its depth changes by that edge's shift.", "No negative state was found to be stable in the gap (though the crossing (0/−1) lies only 0.40 eV inside the conduction band).", "At a charge of +1, with six unpaired electrons and 91% of the atoms' spin on one Eu, it has 4 S at 2.76 to 2.81 Å, where Hg had 4 S at 2.60 Å. At a charge of 0, with seven unpaired electrons and 98% of the atoms' spin on one Eu, it has 4 S at 2.79 Å, where Hg had 4 S at 2.60 Å.", "These energies put the crystal 7 meV per atom above its competing phases of other formulas, which is within the functional's error, so it is taken as level with them, which narrows the chemical potentials' range or fixes them.", "At a charge of +1 the defect can capture an electron from the conduction-band bottom, which frees 0.75 eV. The atoms then move, by 1.0 amu^½ Å in mass-weighted distance, and give 0.09 eV to phonons, so the emission peaks at 0.67 eV. Of that relaxation, 0.06 eV is the correction for the cell's size, mostly for the ions' polarisation beyond it. The motion and its forces are only those within the cell. They relax too little within the cell for the phonons' energy to be told from noise, but by a classical estimate the band is 0.16 eV wide at half its height at 300 K. As it came, that energy is 31 meV, for a Huang–Rhys factor of 2.8, which is only for information. The two states' parabolas cross 1.3 eV up, which is the classical barrier to capture without light. Any error in HSE06's gap passes into these energies. This isn't the light of a transition within Eu's own d or f shells, which wasn't calculated. With so little relaxation the barrier can't be told from noise either. In our tests in GaN, this method's emission peaks were 0.15 to 0.9 eV too low.", "With the Fermi level less than 0.13 eV above the valence-band top its energy is below zero, so it would form until it had pushed the Fermi level back."]}, "run_times": {"this_property": ["Our DFT code, r²SCAN single point (8 atoms, 4×4×4 k-mesh): 6 s on 4 vCPUs (AMD EPYC).", "Our DFT code, HSE06 single point with band energies (8 atoms, 5×5×5 k-mesh, bands at 2 k-points): 60 s on 16 vCPUs (AMD EPYC).", "Our DFT code, r²SCAN single point with band energies (8 atoms, 128 k-points, bands at 4 k-points): 11 s on 4 vCPUs (AMD EPYC).", "Our DFT code, r²SCAN DFPT Γ-point phonons, permittivity and Born charges with their ground state (8 atoms, 245 k-points, 980-point k-mesh for the density and further k-points of its own for the field's response): 62 s on 16 vCPUs (AMD EPYC).", "pydefect, finite-size charge corrections, 9 runs: 2 to 3 s each on 4 vCPUs, summing to 21 s.", "Its runs, timed or not, include those on the perfect crystal, and any on an element, but not those behind its hull of competing phases."]}}